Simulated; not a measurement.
{"formula": "ZnAl2Se4", "space_group": "Fd-3m", "property": "infrared spectrum", "method": {"name": "r²SCAN, from the harmonic vibrations at Γ and the Born charges", "program": "dft", "known_error": "In our tests of r²SCAN on 200 measured infrared and Raman lines of 41 crystals, half of the frequencies were within 1.6% and nine in ten within 7%, soft ones worst, but no intensity was compared with a measurement."}, "notes": ["By symmetry, the optical modes are A1g + Eg + 3T2g, seen in Raman spectra alone; 4T1u, seen in infrared spectra alone; and 2A2u + 2Eu + T1g + 2T2u, seen in neither.", "Only a few kinds of bond are examined in naming a mode's motion, so it may also stretch others.", "The lines are at their harmonic, transverse frequencies. Stability away from Γ wasn't calculated. Intensities are areas, averaged over directions and for a mole of the formula as it's written. A relative one has the largest as 100, and is null where symmetry forbids the line. Only the main shares of the kinetic energy are given.", "The remaining notes are on the crystal's structure and ground state.", "A real form can lie above another if it is made at high pressure or temperature. DFT can also misrank two forms, as r²SCAN puts rutile above anatase, and hcp Co above bcc.", "The gap in r²SCAN is typically 20 to 30% too narrow, by our tests."], "caution": "The crystal's structure or ground state is in some doubt; see the notes after the results.", "values": {"infrared_active_lines": 4, "strongest_line_cm-1": 282, "its_intensity_km_per_mol": 2471, "total_intensity_km_per_mol": 3114, "highest_polar_longitudinal_frequency_cm-1": 386, "lines": [{"frequency_cm-1": 92, "symmetry": "T1u", "relative_intensity": 0, "raman_active": false, "kinetic_energy": "Se 49%, Zn 40%"}, {"frequency_cm-1": 95, "symmetry": "T2u", "relative_intensity": null, "raman_active": false, "kinetic_energy": "Se 74%, Al 26%"}, {"frequency_cm-1": 105, "symmetry": "T2g", "relative_intensity": null, "raman_active": true, "kinetic_energy": "Zn 53%, Se 47%"}, {"frequency_cm-1": 122, "symmetry": "T1g", "relative_intensity": null, "raman_active": false, "kinetic_energy": "Se 100%"}, {"frequency_cm-1": 132, "symmetry": "Eg", "relative_intensity": null, "raman_active": true, "kinetic_energy": "Se 100%"}, {"frequency_cm-1": 142, "symmetry": "Eu", "relative_intensity": null, "raman_active": false, "kinetic_energy": "Se 64%, Al 36%"}, {"frequency_cm-1": 178, "symmetry": "T2g", "relative_intensity": null, "raman_active": true, "kinetic_energy": "Se 77%, Zn 23%"}, {"frequency_cm-1": 206, "symmetry": "T1u", "relative_intensity": 13, "raman_active": false, "kinetic_energy": "Se 57%, Zn 42%", "motion": "stretches Zn–Se"}, {"frequency_cm-1": 214, "symmetry": "T2g", "relative_intensity": null, "raman_active": true, "kinetic_energy": "Se 76%, Zn 24%", "motion": "stretches Zn–Se"}, {"frequency_cm-1": 230, "symmetry": "A2u", "relative_intensity": null, "raman_active": false, "kinetic_energy": "Se 98%"}, {"frequency_cm-1": 239, "symmetry": "T2u", "relative_intensity": null, "raman_active": false, "kinetic_energy": "Al 74%, Se 26%", "motion": "stretches Al–Se"}, {"frequency_cm-1": 241, "symmetry": "A1g", "relative_intensity": null, "raman_active": true, "kinetic_energy": "Se 100%"}, {"frequency_cm-1": 242, "symmetry": "Eu", "relative_intensity": null, "raman_active": false, "kinetic_energy": "Al 64%, Se 36%", "motion": "stretches Al–Se"}, {"frequency_cm-1": 282, "symmetry": "T1u", "relative_intensity": 100, "raman_active": false, "kinetic_energy": "Al 84%, Se 16%", "motion": "stretches Al–Se"}, {"frequency_cm-1": 369, "symmetry": "T1u", "relative_intensity": 12, "raman_active": false, "kinetic_energy": "Al 92%", "motion": "stretches Al–Se"}, {"frequency_cm-1": 385, "symmetry": "A2u", "relative_intensity": null, "raman_active": false, "kinetic_energy": "Al 98%", "motion": "stretches Al–Se"}]}, "structure": {"origin_choice": 2, "cell": {"a": 10.592}, "sites": [["Zn", "8a", 0.125, 0.125, 0.125], ["Al", "16d", 0.5, 0.5, 0.5], ["Se", "32e", 0.259, 0.259, 0.259]], "relaxed_in": "r²SCAN", "starting_structure": "a calculated one from the Materials Project"}, "ground_state": {"method": "r²SCAN", "program": "dft", "energy_above_hull_meV_per_atom": 42, "magnetic_order": "none"}, "notes_on_the_results": {"notes": ["The Born charges, as means over directions and each element's atoms, are 2.37 for Zn, 3.11 for Al and −2.15 for Se. A flat surface's strongest phonon polariton, at which the permittivity is −1, lies at 333 cm⁻¹.", "The remaining notes are on the crystal's structure and ground state.", "The crystal lies 42 meV per atom above another structure of this formula, a measured one (COD 1537366) in space group I-4."]}, "run_times": {"this_property": ["r²SCAN DFPT Γ-point phonons, permittivity and Born charges with their ground state (14 atoms, 4×4×4 k-mesh, further k-points of its own for the field's response): 36 s on 16 vCPUs (AMD EPYC)."]}}